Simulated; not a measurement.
{"formula": "V2RhPd", "space_group": "P4/mmm", "property": "altermagnetism and spin splitting", "method": {"name": "r²SCAN", "program": "dft", "known_error": "Its classing of a given order agreed with a second analysis for all 137 antiferromagnets in our tests, so it is as sure as the calculated order and structure."}, "notes": ["In the calculated order, spins are opposed in all of the V–V pairs at 2.71 Å and in none at 3.61 Å. The real crystal's pattern can be another.", "The remaining notes are on the crystal's structure and ground state.", "r²SCAN can give a metal moments that are too large, or that the real one lacks, and can choose the wrong order."], "values": {"is_altermagnet": false, "largest_spin_moment_within_a_sphere_μB": 0.97}, "structure": {"cell": {"a": 2.714, "c": 7.518}, "sites": [["V", "2g", 0, 0, 0.2403], ["Rh", "1c", 0.5, 0.5, 0], ["Pd", "1d", 0.5, 0.5, 0.5]], "relaxed_in": "r²SCAN", "starting_structure": "a calculated one from the Alexandria database"}, "ground_state": {"method": "r²SCAN", "program": "dft", "energy_above_hull_meV_per_atom": 52, "magnetic_order": "antiferromagnetic"}, "notes_on_the_results": {"notes": ["It isn't an altermagnet, since a translation takes one spin's atoms to the other's, which makes the two spins' bands the same at every k-point. None of the orders that were searched is one."]}}